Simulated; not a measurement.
{"formula": "Sc6Al2ON", "space_group": "Fm-3m", "property": "orbital make-up of the electronic states", "method": {"name": "r²SCAN, with Löwdin's projections of the states", "program": "our DFT code", "known_error": "In our tests on 61 crystals, our DFT code and VASP agreed within 0.05 eV on a centre and 1 point on a share nine times in ten, but another choice of orbitals often changes a share by 10 to 60% of itself, and typically moves a centre by 0.1 eV, or by 0.3 for an early metal's d and 0.7 for a metal's p."}, "notes": ["Our DFT code projects the states on free atoms' orbitals, made orthogonal by Löwdin's method, and our own script averages over energy, so counts and shares are approximate.", "A shell's centre is the mean energy of the middle 80% of its filled states, over all its element's atoms, and its marks are the means around their 10% and 90% points. Its count includes its share of the bonds, so a formally empty shell has one too.", "What a shell has below the lowest energy that is counted, as in the 2s bands of N, O and F, is left out, so its count can be short.", "Energies are from the Fermi level, and states are counted down to −12 eV. A shell may have gaps between its marks, so its centre is a mean and needn't be a level. Weight in a distant band can pull a mark far out, and the centre too.", "Densities of states are of both spins, and are converged to about 5%, except beside narrow peaks and in dips. Those at the Fermi level are averaged over about 0.1 eV, so beside a steep edge they take in its tail.", "The rest of the states lies in shells that aren't named, such as most elements' outer s, or in no orbital, as between the atoms. Most metals' empty p shells aren't projected on, so their neighbours' counts and shares take in part of that weight.", "The d shell of Sc is wide enough to take in part of the neighbours' states, so its weight in the filled states and at the Fermi level can be too high."], "structure": {"cell": {"a": 8.774}, "sites": [["Sc", "24e", 0.252, 0, 0], ["Al", "8c", 0.25, 0.25, 0.25], ["O", "4a", 0, 0, 0], ["N", "4b", 0.5, 0.5, 0.5]], "relaxed_in": "r²SCAN", "starting_structure": "a calculated one from the Alexandria database"}, "values": {"filled_shells": {"Sc 3d": {"electrons_per_atom": 1.8, "centre_eV": -2.19, "lower_mark_eV": -6.0, "upper_mark_eV": -0.2}, "Al 3p": {"electrons_per_atom": 2.8, "centre_eV": -2.13, "lower_mark_eV": -3.8, "upper_mark_eV": -1.4}, "O 2p": {"electrons_per_atom": 5.0, "centre_eV": -7.07, "lower_mark_eV": -7.3, "upper_mark_eV": -5.5}, "N 2p": {"electrons_per_atom": 4.2, "centre_eV": -4.73, "lower_mark_eV": -5.5, "upper_mark_eV": -4.2}}, "states_at_the_fermi_level_per_eV_per_atom": 0.55, "mean_states_per_eV_per_atom_in_ranges_from_the_fermi_level": {"−1.5 to 0 eV": 0.41, "−0.3 to 0 eV": 0.52, "0 to 0.3 eV": 0.49, "0 to 1.5 eV": 1.0}, "shares_at_the_fermi_level_percent": {"Sc 3d": 93, "O 2p": 1, "the rest": 6}, "states_at_the_fermi_level_per_eV_per_atom_of_its_element": {"Sc 3d": 0.86, "Al 3p": 0.012, "O 2p": 0.03, "N 2p": 0.018}}, "ground_state": {"method": "r²SCAN", "program": "our DFT code", "energy_above_hull_meV_per_atom": 0, "magnetic_order": "none"}, "notes_on_the_results": {"notes": ["Within 1.5 eV of the Fermi level the density of states, per eV and atom and averaged over about 0.1 eV, is highest (2.00) at +1.25 eV. It stays above half of that from +0.88 to +1.43 eV. Within 1.5 eV of the Fermi level it is lowest (0.085) at −0.95 eV."]}, "run_times": {"this_property": ["Our DFT code, r²SCAN single point with density of states (10 atoms, 7×7×7 k-mesh, 13×13×13 k-mesh for the density of states): 25 s on 4 vCPUs (AMD EPYC)."]}}